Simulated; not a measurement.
{"formula": "LaFeNi", "space_group": "Imma", "property": "magnetocrystalline anisotropy and orbital moments", "method": {"name": "r²SCAN with spin–orbit coupling, in the projected form, by second variation, summed by tetrahedra, without the spins' canting", "program": "dft", "known_error": "On 20 ferromagnetic metals in our tests, given their measured structures and orders, it had the measured easy direction for 16 and the anisotropy constant within a factor of two for 10, but another order can reverse its sign. r²SCAN has no unique form for spins that can tilt. On 60 random magnets with small cells, in the DFT code but with smearing, older PAW data and coarser k-meshes, the spin–orbit part in its multicollinear form, which we trust less, differed from the projected form's by a median of 21%, and had the other sign for 6."}, "notes": ["The anisotropy is for 0 K, and includes the dipolar energy. We haven't tested the orbital moments against measurements.", "The remaining notes are on the crystal's structure and ground state.", "r²SCAN puts the magnetic metals Cr, Fe and Co too low in energy beside many of their compounds, so one that has been made can seem unstable, most of all where that element is among its competing phases.", "r²SCAN can give a metal moments that are too large, or that the real one lacks, and can choose the wrong order."], "caution": "Some of these results are doubtful; see the notes after them.", "structure": {"cell": {"a": 4.985, "b": 5.536, "c": 7.58}, "sites": [["La", "4e", 0, 0.25, 0.6186], ["Ni", "4a", 0, 0, 0], ["Fe", "4c", 0.25, 0.25, 0.25]], "relaxed_in": "r²SCAN", "starting_structure": "a guess, made by putting other elements into a known structure and scaling its cell"}, "values": {"anisotropy_constant_MJ_per_m3": 0.21, "anisotropy_energy_meV_per_magnetic_atom": 0.068, "easy_axis": "[023]", "hard_axis": "a", "direction_is_clear_of_the_k_point_error": true, "orbital_moments_μB": {"spins along [023]": {"La": 0.002, "Ni": 0.035, "Fe": 0.05}, "spins along [0 1 −0.36]": {"La": -0.007, "Ni": 0.039, "Fe": 0.051}}}, "ground_state": {"method": "r²SCAN", "program": "dft", "energy_above_hull_meV_per_atom": 179, "magnetic_order": "antiferromagnetic"}, "notes_on_the_results": {"notes": ["In the calculated order, spins are parallel out to 2.49 Å, and opposed in half of the Fe–Fe pairs at 4.69 Å and in none at 4.99 Å. The real crystal's pattern can be another.", "Spin–orbit coupling is added to the collinear state by second variation. In r²SCAN the spin moments within atomic spheres are La ±0.09; Ni ±0.43 and 0.00; Fe ±2.74 μB. The magnetic atoms are taken to be those of Fe.", "The easiest direction is [023]. Spins along [0 1 −0.36] cost 0.068 meV per magnetic atom more, and along a, the hardest, 0.289. The barrier between the first two is K = 0.209 MJ/m³, to within about 0.026 from the k-points and how they are summed. The order has less symmetry than the crystal, and this is for the domain whose spins are reversed by the shortest step along [1 1 −1] and kept by that along [111].", "In meV per magnetic atom, the energy along [0 1 −0.36] less that along [023] is made of +0.007 from spin–orbit coupling in second variation with smearing, +0.017 from removing the smearing and +0.044 from the dipolar fields between the atoms (without a sample's shape). Half the change in each element's spin–orbit energy is La +0.064, Ni −0.078, Fe +0.019. That splits what two elements cause together equally between them, and would add up to the first part if second order were exact. The shares leave out what removing the smearing adds, so they are at best a rough guide to which element causes the anisotropy.", "Orbital moments are means over a site's atoms, projected on orthogonalised (Löwdin) atomic orbitals, in second variation, and positive where parallel to the atom's spin.", "The elements' parts nearly cancel, so second variation may be far off a self-consistent result.", "The dipolar part is summed over the spin density of the run without spin–orbit coupling. It leaves out each atom's field on itself, taking an atom to be all the points that lie nearest to it. With touching spheres as the atoms, it would be +0.043 meV per magnetic atom, in place of +0.044.", "In its projected form, r²SCAN sees the spin density only along the direction that is being tested, so a tilt of the spins away from that direction has no exchange field. Symmetry lets the spins cant when they lie along some of these directions. The projected form leaves out the energy of that canting, which can exceed the whole anisotropy, and reverse its sign.", "The finest k-mesh has 1,536 points. The directions' energies are summed on it by tetrahedra, which have no smearing but converge more slowly with the k-mesh. The density, the spin and orbital moments and the elements' shares have a Gaussian smearing of 0.1 eV. The PAW data and the cutoff, of 561 eV, are the defaults of the DFT code.", "The remaining notes are on the crystal's structure and ground state.", "In its magnetic order, a distortion strains the crystal by up to 0.7% and shifts atoms by up to 0.02 Å, which is averaged out in the structure that is given."]}, "run_times": {"this_property": ["r²SCAN single point (12 atoms, 192 k-points, spin-polarised): 37 s on 8 vCPUs (Intel Xeon).", "NumPy and SciPy, dipolar sum over the spin density: 5 s on 8 vCPUs (Intel Xeon).", "r²SCAN single point with force-theorem magnetic anisotropy, continued from the converged state (12 atoms, 192 k-points, 1,536-point k-mesh for the non-self-consistent bands, spin-polarised): 6.0 min on 8 vCPUs (Intel Xeon).", "Together these used 54 vCPU-minutes."]}}